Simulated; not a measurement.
{"formula": "Ni3Ga2", "space_group": "R-3m", "property": "electric field gradients and quadrupole couplings", "method": {"name": "r²SCAN", "program": "our DFT code", "known_error": "In our tests on 74 crystals, 83 quadrupole couplings of various elements lay typically 10% from the measured ones, and within 25% four times in five, though small ones can be far off."}, "notes": ["The gradients are for atoms at rest. Vzz is the tensor's principal value of largest size. A coupling is the size of eQVzz/h, for the isotope's tabulated quadrupole moment Q (Stone, IAEA, INDC(NDS)-0833, 2021). A site's number counts its element's sites in the structure's order."], "caution": "Some of these results are doubtful; see the notes after them.", "values": {"sites": {"Ni1": {"Vzz_1e21_V_per_m2": -3.53, "asymmetry": 0.0, "isotope": "61Ni", "quadrupole_coupling_size_MHz": 13.8, "highest_NQR_line_MHz": 6.91}, "Ni2": {"Vzz_1e21_V_per_m2": -0.41, "asymmetry": 0.0, "isotope": "61Ni", "quadrupole_coupling_size_MHz": 1.61, "highest_NQR_line_MHz": 0.807}, "Ga": {"Vzz_1e21_V_per_m2": 5.28, "asymmetry": 0.0, "Vzz_axis": "along c (along its bonds to Ga and Ni)", "isotope": "69Ga", "quadrupole_coupling_size_MHz": 21.8, "highest_NQR_line_MHz": 10.9}}}, "structure": {"cell": {"a": 3.951, "c": 12.941}, "sites": [["Ni", "3a", 0, 0, 0], ["Ni", "6c", 0, 0, 0.206], ["Ga", "6c", 0, 0, 0.4002]], "relaxed_in": "r²SCAN", "starting_structure": "a calculated one from the Alexandria database"}, "ground_state": {"method": "r²SCAN", "program": "our DFT code", "energy_above_hull_meV_per_atom": 78, "magnetic_order": "none"}, "notes_on_the_results": {"notes": ["By Löwdin's projections, Ga's p orbital along the axis of Vzz holds 0.77 electrons, and the two across it 0.89 each on average. These counts move charge from anions to cations, so they compare only between sites with like neighbours, and to about 0.03 electron. In our tests an imbalance of under 0.2 electron followed the gradient poorly.", "The gradient at Ni1 and Ni2 is less sure than the known error says. In our repeats of gradients over 0.3 × 10²¹ V/m² that passed our other checks, our DFT code's and VASP's sizes differed by over a quarter at 17 of 48 sites of Ni and 12 of 44 of Ir, against 4% of all others.", "At Ni1 and Ni2, a coarser mesh of k-points may change the gradient by up to a quarter, or by 0.04 × 10²¹ V/m² where it is small."]}, "run_times": {"this_property": ["Our DFT code, r²SCAN single point with electric field gradients (5 atoms, 6,615 k-points): 9 s on 16 vCPUs (AMD EPYC).", "Our DFT code, r²SCAN single point with electric field gradients (5 atoms, 3,584 k-points): 50 s on 4 vCPUs (Intel Xeon).", "Our DFT code, r²SCAN single point (5 atoms, 1,600 k-points): 30 s on 4 vCPUs (Intel Xeon).", "Together these used 7.7 vCPU-minutes."]}}